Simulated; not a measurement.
{"formula": "Ru2CrGe", "space_group": "Fm-3m", "property": "orbital make-up of the electronic states", "method": {"name": "r²SCAN, with Löwdin's projections of the states", "program": "our DFT code", "known_error": "In our tests on 61 crystals, our DFT code and VASP agreed within 0.05 eV on a centre and 1 point on a share nine times in ten, but another choice of orbitals often changes a share by 10 to 60% of itself, and typically moves a centre by 0.1 eV, or by 0.3 for an early metal's d and 0.7 for a metal's p."}, "notes": ["Our DFT code projects the states on free atoms' orbitals, made orthogonal by Löwdin's method, and our own script averages over energy, so counts and shares are approximate.", "A shell's centre is the mean energy of the middle 80% of its filled states, over all its element's atoms, and its marks are the means around their 10% and 90% points. Its count includes its share of the bonds, so a formally empty shell has one too.", "Energies are from the valence-band top, and states are counted down to −12 eV, or −17 for Cr 3d, Ge 4s and Ge 4p. A shell may have gaps between its marks, so its centre is a mean and needn't be a level. Weight in a distant band can pull a mark far out, and the centre too.", "The shares of the highest filled and the lowest empty state are means over any states that are degenerate with them. Those within 0.3 eV can differ, since a flatter band nearby can outweigh that state.", "The rest of the states lies in shells that aren't named, such as most elements' outer s, or in no orbital, as between the atoms. Most metals' empty p shells aren't projected on, so their neighbours' counts and shares take in part of that weight.", "The remaining notes are on the crystal's structure and ground state.", "r²SCAN can choose the wrong magnetic order, or give one to a crystal that really has none."], "caution": "The crystal's structure or ground state is in some doubt; see the notes after the results.", "structure": {"cell": {"a": 5.964}, "sites": [["Ru", "8c", 0.25, 0.25, 0.25], ["Cr", "4a", 0, 0, 0], ["Ge", "4b", 0.5, 0.5, 0.5]], "relaxed_in": "r²SCAN", "starting_structure": "a calculated one from the Materials Project"}, "values": {"filled_shells": {"Ru 4d": {"electrons_per_atom": 7.4, "centre_eV": -3.25, "lower_mark_eV": -5.8, "upper_mark_eV": -1.4}, "Cr 3d": {"electrons_per_atom": 4.9, "centre_eV": -2.64, "lower_mark_eV": -5.4, "upper_mark_eV": -1.1}, "Ge 4s": {"electrons_per_atom": 1.3, "centre_eV": -10.19, "lower_mark_eV": -11.3, "upper_mark_eV": -3.7}, "Ge 4p": {"electrons_per_atom": 2.8, "centre_eV": -5.01, "lower_mark_eV": -6.8, "upper_mark_eV": -2.0}}, "shares_within_0.3_eV_of_the_valence_band_top_percent": {"Ru 4d": 66, "Cr 3d": 28, "Ge 4p": 2, "the rest": 4}, "shares_within_0.3_eV_of_the_conduction_band_bottom_percent": {"Ru 4d": 51, "Cr 3d": 44, "Ge 4p": 3, "the rest": 2}, "shares_of_the_highest_filled_state_percent": {"Ru 4d": 61, "Cr 3d": 34, "the rest": 5}, "shares_of_the_lowest_empty_state_percent": {"Cr 3d": 57, "Ru 4d": 38, "Ge 4p": 4, "the rest": 1}}, "ground_state": {"method": "r²SCAN", "program": "our DFT code", "energy_above_hull_meV_per_atom": 0, "magnetic_order": "antiferromagnetic"}, "notes_on_the_results": {"notes": ["The remaining notes are on the crystal's structure and ground state.", "Calculated moments can open a gap as narrow as this crystal's in one that is really a metal, as r²SCAN's do in TaSe₂, though a real gap may also be wider."]}, "run_times": {"this_property": ["Our DFT code, r²SCAN single point with density of states (16 atoms, 6×6×6 k-mesh, 11×11×11 k-mesh for the density of states, spin-polarised): 75 s on 16 vCPUs (AMD EPYC)."]}}